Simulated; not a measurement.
{"formula": "H5BNCl", "space_group": "Cmc2_1", "property": "relaxed structure and formation energy", "method": {"name": "r²SCAN+rVV10", "program": "dft", "known_error": "On molecular and organic crystals with hydrogen in our tests, none with a Hubbard U, it put 14 formation energies 0.1 eV per atom below their measured enthalpies, and made volumes 5% too small, on average. Its competing phases and elements may have used any of our builds. Put on one zero, their energies agreed within 0.13 meV per atom in nine of ten, but about one magnetic run in fifty ended in another state."}, "notes": ["The hull is built from a list of measured and predicted phases of these elements, in the same method. Most of those were relaxed by a learned potential and then loosely by DFT, which in a few left the potential's cell as it was.", "The formation energy leaves out zero-point energy, which matters with so much hydrogen, and in our tests those of compounds rich in N–H bonds lay 0.06 to 0.19 eV per atom below their measured enthalpies.", "The cohesive energy is relative to free atoms, and not to free molecules.", "A label such as H1 counts that element's sites, in the structure's order.", "Our list of phases has no other structure of this formula, so none was compared.", "In a crystal of molecules, the gap in r²SCAN+rVV10 was typically 35 to 45% narrower than by G₀W₀ in our tests."], "structure": {"cell": {"a": 6.577, "b": 5.841, "c": 8.111}, "sites": [["N", "4a", 0, 0.0982, 0], ["H", "4a", 0, 0.2152, 0.0938], ["H", "8b", 0.1256, 0.131, 0.9295], ["H", "8b", 0.1539, 0.1811, 0.6504], ["B", "4a", 0, 0.1505, 0.5736], ["Cl", "4a", 0, 0.357, 0.3897]], "relaxed_in": "r²SCAN+rVV10", "before_relaxation": {"source": "a measured one from the Crystallography Open Database", "space_group": "Cmc2_1", "cell": {"a": 6.703, "b": 5.923, "c": 8.292}, "sites": [["N", "4a", 0, 0.1028, 0], ["H", "4a", 0, 0.2, 0.0835], ["H", "8b", 0.103, 0.129, 0.9415], ["H", "8b", 0.143, 0.173, 0.6385], ["B", "4a", 0, 0.1445, 0.5717], ["Cl", "4a", 0, 0.3457, 0.3915]]}}, "values": {"formation_energy_eV_per_atom": -0.545, "energy_above_hull_meV_per_atom": 25, "cohesive_energy_eV_per_atom": 3.56, "band_gap_eV": 6.25, "gap_is_direct": false, "least_direct_gap_eV": 6.43, "density_g_per_cm3": 1.39, "volume_Å3_per_atom": 9.74, "magnetic_order": "none", "dimensions_of_bonding": 0, "is_polar": true, "nearest_neighbours_Å": {"N–H": 1.02, "H–B": 1.2, "B–Cl": 1.92}, "neighbours": {"N": "3 H at 1.02 Å and 1 B at 1.57 Å", "H1": "1 N at 1.02 Å, facing 1 Cl at 2.54 Å (N–H···Cl 157°)", "H2": "1 N at 1.02 Å, facing 1 Cl at 2.48 Å (N–H···Cl 151°)", "H3": "1 B at 1.20 Å", "B": "2 H at 1.20 Å (115° apart), 1 N at 1.57 Å and 1 Cl at 1.92 Å (N–B–Cl 107°)", "Cl": "1 B at 1.92 Å"}, "lowest_mixture_of_other_formulas": [{"formula": "NH4Cl", "space_group": "P-43m", "share_of_atoms": 0.577, "formation_energy_eV_per_atom": -0.706, "structure_is_from": "the Materials Project"}, {"formula": "(NH4)2B12H12", "space_group": "Fm-3", "share_of_atoms": 0.327, "formation_energy_eV_per_atom": -0.274, "structure_is_from": "the Materials Project"}, {"formula": "BNH3Cl3", "space_group": "Pbca", "share_of_atoms": 0.077, "formation_energy_eV_per_atom": -0.949, "structure_is_by_analogy": true}, {"formula": "H2", "space_group": "I4/mmm", "share_of_atoms": 0.019, "formation_energy_eV_per_atom": -0.004, "structure_is_from": "the Materials Project"}], "energy_above_that_mixture_meV_per_atom": 25}, "measured": ["Measured at 150 K: a = 6.703 Å, b = 5.923 Å and c = 8.292 Å (Lingam et al., Inorganic Chemistry, 2012; COD 4331380). The relaxed volume is 5.3% smaller. In the measured cell, the relaxed fractional coordinates put every atom but H within 0.07 Å of its measured place, and every H within 0.19 Å. A measured place of H is often rough, above all where it was found with X-rays, which hardly see H and put it too near the atom that it is bonded to.", "Measured: volume 10.29 Å³/atom (150 K, diffraction)."], "notes_on_the_results": {"notes": ["DFT reaches this structure both by itself and after a learned potential has taken the relaxation's first steps. No distortion of lower symmetry was looked for, except any that an order of spins or orbitals brings, so the crystal may be unstable against one.", "Its volume ends 5% smaller than in the measured structure from which it began. The calculation leaves out thermal and zero-point expansion.", "The strongest bonds, judged by their lengths, form separate H₅BNCl groups, and the shortest contact between those is H–H at 2.29 Å. Between atoms other than H it is N–Cl at 3.31 Å.", "The formation energy is relative to N₂ molecules, H₂ molecules, α-rhombohedral B and Cl₂ molecules.", "No moments survive from a start with parallel spins.", "The band gap is indirect, from a point near k = (0, 0.39, 0) to the zone-boundary point k = (0, 0, 0.5). The least direct gap lies at a point near k = (0, 0.14, 0.29). Here k is in the reciprocal axes of the conventional cell."]}, "run_times": {"relaxation_and_ground_state": ["r²SCAN+rVV10 single point, 2 runs (16 atoms, 75 k-points, spin-polarised): 8 to 10 s each on 4 vCPUs (Intel Xeon 6975P-C).", "r²SCAN+rVV10 relaxation, 3 runs (16 atoms): from 12 s (48 k-points, 8 steps) to 34 s (75 k-points, 11 steps) on 4 vCPUs (Intel Xeon), summing to 64 s.", "r²SCAN+rVV10 single point with band energies, 3 runs (16 atoms, 72 k-points): from 7 s (bands at 35 k-points) to 10 s (bands at 25 k-points) on 4 vCPUs, summing to 27 s.", "Together these used 7.3 vCPU-minutes."]}}